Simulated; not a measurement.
{"molecule": "AlFI2", "what": "The cross section and rate for the ionisation of fluorodiiodoaluminium by electrons, with its polarisability, in the gas", "formula": "AlFI2", "about": "Each species is calculated as one molecule in vacuum, in its lowest form found. Molecules are chosen to fill series, and some have never been made.", "series": ["The ions of MFI2, in the gas", "The ions of AlI2X, in the gas", "The ions of AlFX2, in the gas", "The ions of AlF₃₋ₙIₙ, in the gas", "The ions of AlFIₙ, in the gas"], "method": {"structure": "The lowest form found of the neutral, a singlet, from starts that the learned potential OrbMol-v2 proposed. It was relaxed in ωB97X-D3(BJ), in PySCF.", "cross_section": "The binary-encounter-Bethe (BEB) model of Kim and Rudd (Phys. Rev. A 50, 3954), a formula with no fitted constant, on the binding and kinetic energies of Hartree–Fock orbitals from PySCF 2.15.1. Those are in def2-TZVP. The level with the largest share (92%) of the orbital that ωB97X-D3(BJ)'s ion lacks is moved to ωB97M-V's vertical ionisation energy, as is any that lies above that, and the others keep Hartree–Fock's energies, which are often too deep. The rates depend strongly on those levels, so they're rougher than the peak. It's the total over all the ions that a collision gives, but leaves out excitation followed by autoionisation. Orbitals of like energies are listed together. Atoms beyond Ne have that basis uncontracted, and SBKJC core potentials, after Huo and Kim (Chem. Phys. Lett. 319, 576). Ionisation from those cores is left out.", "on_G₀W₀'s_levels": "The same sum, on ωB97X-D3(BJ)'s orbitals in that basis, with their binding energies from PySCF's G₀W₀ (density-fitted, by analytic continuation), and with no level moved. Each estimates a band of the photoelectron spectrum, without spin–orbit coupling, though beyond about 20 eV a real band often breaks up into satellites. Levels that DFT puts deeper than 40 eV only keep DFT's energies, and are marked so. A level's make-up is Löwdin's, in the free atoms' orbitals.", "dipole_and_polarisability": "ωB97M-V without its VV10 term, in PySCF, with all electrons in x2c-TZVPPall and diffuse functions. The polarisability is the electronic part alone, from the dipole in small static fields."}, "checks_against_measurements": ["On 13 measured peak cross sections of main-group molecules (etchants, CO2 and halides of Si, Ga, Ge and Sn), BEB on Hartree–Fock's levels is off by a mean of 1.54 Å² (20.6%), and it misses the limits that were set beforehand (20% in values, 50% in their differences, and 85% of those with the right sign). Its mean signed error is -9.8%, and its largest is 3.71 Å². Its differences between related molecules are 38% off, and 10 of the 11 that are clearly not zero have the right sign. On those 13, BEB on G₀W₀'s levels is off by 22.7%, and misses the limits too. On 7 more (alcohols, oxides of nitrogen and C2H2), which are too few to judge, the two are off by 12.5% and 20.6%, or 16.1% and 19.5% with a rough value for SiMe4.", "The rates, and the cross sections away from the peak, aren't checked.", "On 240 measured photoelectron bands up to 20 eV, of 50 small closed-shell molecules with no metal (matched in order), G₀W₀ is off by a mean of 0.24 eV (1.6%) and at most 1.0 eV, which passes the limit of 3% that was set beforehand. On 58 measured first bands of closed shells, many with heavy atoms, G₀W₀ is off by a mean of 0.15 eV (1.3%) and at most 0.5 eV, which passes the limit of 3% that was set beforehand. Radicals' aren't checked.", "On 16 measured polarisabilities (of hydrides, halides, three metallocenes and OsO4), ωB97M-V is off by a mean of 0.31 Å³ (3.6%), which passes the limit of 6% that was set beforehand, as do its trends. It had no case like this one, so this counts as unchecked."], "vertical_ionisation_energy_eV": {"ωB97M-V": 10.01, "PBE0-D3(BJ)": 9.69, "r²SCAN-D4": 9.55, "B2GP-PLYP-D3(BJ)": 9.85, "CCSD(T)": 10.0}, "Hartree–Fock_orbitals_[binding_eV,kinetic_eV,electrons]": [[10.5, 13.8, 2, "moved to the ionisation energy"], [10.7, 12.9, 2], [11.2, 12.5, 4], [12.1, 15.4, 2], [14.0, 15.0, 2], [17.5, 79.3, 4], [19.0, 75.1, 2], [24.9, 10.0, 4], [42.5, 103.9, 2], [715.0, 1013.4, 2]], "BEB_cross_section_Å²": {"12 eV": 0.881, "15 eV": 3.26, "20 eV": 6.59, "30 eV": 10.5, "50 eV": 12.9, "70 eV": 12.9, "100 eV": 12.0, "200 eV": 9.02, "500 eV": 5.1, "1000 eV": 3.05}, "its_peak": {"eV": 60, "Å²": 13.0}, "BEB_rate_coefficient_for_Maxwellian_electrons_m³_per_s": {"kT = 2 eV": {"value": 4.9e-16, "with_the_methods'_highest_and_lowest_ionisation_energies": [4.9e-16, 5.5e-16]}, "kT = 3 eV": {"value": 3.9e-15, "with_the_methods'_highest_and_lowest_ionisation_energies": [3.9e-15, 4.2e-15]}, "kT = 5 eV": {"value": 2.4e-14, "with_the_methods'_highest_and_lowest_ionisation_energies": [2.4e-14, 2.5e-14]}, "kT = 10 eV": {"value": 1.1e-13, "with_the_methods'_highest_and_lowest_ionisation_energies": [1.1e-13, 1.1e-13]}}, "on_G₀W₀'s_levels": {"G₀W₀_levels_[binding_eV,kinetic_eV,electrons,make-up]": [[10.2, 14.3, 2, "99% I 5p"], [10.5, 13.1, 2, "99% I 5p"], [10.9, 13.2, 4, "90% I 5p"], [11.7, 18.3, 2, "83% I 5p"], [13.4, 21.1, 2, "62% I 5p"], [15.4, 77.7, 4, "92% F 2p"], [16.9, 70.0, 2, "81% F 2p"], [21.6, 10.2, 4, "83% I 5s"], [36.4, 104.6, 2, "89% F 2s"], [673.3, 1012.9, 2, "100% F 1s", "DFT's"]], "BEB_cross_section_Å²": {"12 eV": 1.01, "15 eV": 3.48, "20 eV": 7.01, "30 eV": 11.3, "50 eV": 13.8, "70 eV": 13.8, "100 eV": 12.9, "200 eV": 9.64, "500 eV": 5.45, "1000 eV": 3.25}, "its_peak": {"eV": 60, "Å²": 13.9}, "BEB_rate_coefficient_for_Maxwellian_electrons_m³_per_s": {"kT = 2 eV": 5.3e-16, "kT = 3 eV": 4.2e-15, "kT = 5 eV": 2.5e-14, "kT = 10 eV": 1.2e-13}, "agreement": "Its first level, at 10.23 eV, is within 1% of ωB97M-V's vertical ionisation energy without its spin–orbit shift. Its peak is 7% above that on Hartree–Fock's levels, and its rate at kT = 3 eV is 7% above theirs."}, "in_ωB97M-V": {"dipole_moment_D": 0.98, "mean_polarisability_Å³": 13.7}, "atoms_in_ωB97X-D3(BJ)_Å": "Al 0.000 0.000 0.000; F 0.432 -1.003 -1.227; I -0.012 2.386 -0.401; I -0.597 -0.965 2.137", "run_times": ["ωB97X-D3(BJ) relaxations of a neutral species, with its vibrations, and its single points in four functionals and with spin–orbit coupling, and its ions at that structure, its Hartree–Fock orbitals and its dipole in small fields, in PySCF (4 atoms): 372 s on 4 vCPUs (AMD EPYC).", "ωB97X-D3(BJ) single points of a neutral and its cation, with the neutral's Hartree–Fock orbitals and G0W0 levels, in PySCF (4 atoms): 54 s on 4 vCPUs (Intel Xeon)."]}